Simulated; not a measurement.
{"series": "Capture at the levels of v_Zn in wurtzite ZnO", "what_changes": "the charge", "about": "These values are gathered from the members' own records, and the series may have further members that aren't given here. A pair of members is compared in the methods that have both. The methods disagree on it if two put it in opposite orders, each by more than any stated margin, and it's otherwise too close to tell if one is within that margin. Signs are counted likewise. A percentage is null where the mean size is within the margin. Agreement between methods doesn't show that they're right.", "quantities": [{"quantity": "the level above the valence band, in eV", "methods_and_checks": ["DFT, in supercells of 120 to 224 sites, with the screened hybrid HSE06, r²SCAN with 1/ε∞ of exact exchange (DD-r²SCAN), the middle-range hybrid HISS and plain r²SCAN. Each has its own band edges and its own curves, along the line between the two charges' minima. A small v is a vacancy. HSE06's levels passed their lab check, missing 55 measured ones, mostly in Si, Ge and GaN, by 0.13 eV on average (10% of the gap), while HISS's and r²SCAN's failed it. HSE06's differences within a host missed by 0.14 eV, nearly their own mean size, its only three in oxides were about 0.4 eV too shallow, and no gate oxide or silicon nitride was checked."], "members": [{"member": "(+1/0)", "note": "Its own record has further notes. It's outside the gap in r²SCAN.", "HSE06": 0.35, "DD-r²SCAN": 0.86, "HISS": 0.87, "r²SCAN": -0.18}, {"member": "(0/-1)", "note": "Its own record has further notes.", "HSE06": 0.75, "DD-r²SCAN": 1.26, "HISS": 1.27, "r²SCAN": 0.2}, {"member": "(-1/-2)", "note": "Its own record has further notes.", "HSE06": 1.1, "DD-r²SCAN": 1.61, "HISS": 1.62, "r²SCAN": 0.58}], "agreement": {"margin": 0.03, "all methods": {"on_each_pair's_order": {"agree": 3, "disagree": 0}}, "DD-r²SCAN against HSE06": {"on_each_member's_sign": {"agree": 3, "disagree": 0}, "on_each_pair's_order": {"agree": 3, "disagree": 0}, "mean_difference": 0.51, "mean_absolute_difference_as_percent_of_the_mean_size": 69.5, "mean_absolute_difference_in_changes_between_members_as_percent_of_their_mean_size": 0.0}, "HISS against HSE06": {"on_each_member's_sign": {"agree": 3, "disagree": 0}, "on_each_pair's_order": {"agree": 3, "disagree": 0}, "mean_difference": 0.52, "mean_absolute_difference_as_percent_of_the_mean_size": 70.9, "mean_absolute_difference_in_changes_between_members_as_percent_of_their_mean_size": 0.0}, "r²SCAN against HSE06": {"on_each_pair's_order": {"agree": 3, "disagree": 0}, "mean_difference": -0.533, "mean_absolute_difference_as_percent_of_the_mean_size": 72.7, "mean_absolute_difference_in_changes_between_members_as_percent_of_their_mean_size": 4.0}}}, {"quantity": "the mean of the two charges' relaxation energies, in eV", "methods_and_checks": ["DFT, in supercells of 120 to 224 sites, with the screened hybrid HSE06, r²SCAN with 1/ε∞ of exact exchange (DD-r²SCAN), the middle-range hybrid HISS and plain r²SCAN. Each has its own band edges and its own curves, along the line between the two charges' minima. A small v is a vacancy. These missed their lab check: 20 in HSE06, mostly in GaN, were too large by 0.17 eV on average (53% of their mean), as an offset and not a factor, though changes within a host were good to 28%."], "members": [{"member": "(+1/0)", "note": "Its own record has further notes.", "HSE06": 0.59, "DD-r²SCAN": 0.84, "HISS": 1.01, "r²SCAN": 0.22}, {"member": "(0/-1)", "note": "Its own record has further notes.", "HSE06": 0.63, "DD-r²SCAN": 0.85, "r²SCAN": 0.24}, {"member": "(-1/-2)", "note": "Its own record has further notes.", "HSE06": 0.7, "DD-r²SCAN": 0.86, "r²SCAN": 0.26}]}, {"quantity": "the classical barrier to capturing an electron, in eV, where the level is in the gap and the curves give one under 2.5", "methods_and_checks": ["DFT, in supercells of 120 to 224 sites, with the screened hybrid HSE06, r²SCAN with 1/ε∞ of exact exchange (DD-r²SCAN), the middle-range hybrid HISS and plain r²SCAN. Each has its own band edges and its own curves, along the line between the two charges' minima. A small v is a vacancy. These missed their lab check: half of 16 in HSE06 were 0.12 to 2.3 eV where the measured activation energy is under 0.09, so a high one doesn't show that the real capture is slow."], "members": [{"member": "(+1/0)", "note": "Its own record has further notes. HSE06's is not found, as the level stops moving. HISS's rests on an extended curve. In HSE06 the carrier moves to other atoms on the way to the conduction band, and the curves follow it."}, {"member": "(0/-1)", "note": "Its own record has further notes. HSE06's is 0.4 to 0.6, by where the extension begins. DD-r²SCAN's, HISS's and r²SCAN's rest on an extended curve. In HSE06 the range of the electron's barrier includes an extension from a point at which two orbitals seem to mix, which tends to be too high."}, {"member": "(-1/-2)", "note": "Its own record has further notes.", "HSE06": 0.08}]}, {"quantity": "the classical barrier to capturing a hole, in eV, where the level is in the gap and the curves give one under 2.5", "methods_and_checks": ["DFT, in supercells of 120 to 224 sites, with the screened hybrid HSE06, r²SCAN with 1/ε∞ of exact exchange (DD-r²SCAN), the middle-range hybrid HISS and plain r²SCAN. Each has its own band edges and its own curves, along the line between the two charges' minima. A small v is a vacancy. These missed their lab check: half of 16 in HSE06 were 0.12 to 2.3 eV where the measured activation energy is under 0.09, so a high one doesn't show that the real capture is slow."], "members": [{"member": "(+1/0)", "note": "Its own record has further notes. DD-r²SCAN's rests on an extended curve.", "HSE06": 0.03, "DD-r²SCAN": 0.0, "HISS": 0.0}, {"member": "(0/-1)", "note": "Its own record has further notes. HSE06's and HISS's rest on an extended curve.", "HSE06": 0.04, "HISS": 0.05, "r²SCAN": 0.0}, {"member": "(-1/-2)", "note": "Its own record has further notes. HSE06's, DD-r²SCAN's, HISS's and r²SCAN's rest on an extended curve."}]}]}